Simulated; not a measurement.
{"material": "amorphous Si₃N₄", "defect": "C in place of Si", "method": "These results are calculated by density functional theory, in the hybrid HSE06 unless a key names another functional. The film is modelled by 6 periodic cells, with no surface, which were chosen from 32 for a low energy, a wide gap and few dangling bonds. First learned NEP potentials quenched them from the melt at about 20 K/ps and a chosen density, with springs against gas molecules, and the learned PET-MAD-S 1.6 annealed those. r²SCAN then aged each by keeping whichever of over 100 local disturbances lowered it, and r²SCAN+rVV10 relaxed it to zero stress. Plain r²SCAN then relaxed its atoms once more. Each site is a random Si atom of a cell. The film only relaxes about the defect, and isn't melted or annealed with it, so an impurity that was there during growth may be bonded otherwise. Our plane-wave PAW DFT code relaxed each charge at fixed volume and spin, first in r²SCAN (500 eV) from distorted starts and from the neighbouring charges' structures, and then in HSE06 (450 eV) from the best of those, at Γ. Spin–orbit coupling and zero-point motion are left out. Charged cells have Kumagai and Oba's correction, and vertical levels that of Gake et al., both in our own code, with the film's dielectric constants from perturbation theory in r²SCAN, at Γ in one to three of its cells.", "known_error": "In our tests, mostly on vacancies, H and main-group guests in oxides and nitrides, a site's thermodynamic level in HSE06 moved by 0.05 eV in VASP at the same structures (root mean square), by 0.2 in a cell four times as large, and by 0.2 with 60% more starts, which moved a mean of six sites by 0.1. Most hardly moved, and a few by 1 eV or more. Those starts moved HSE06's vertical levels by 0.4 eV, and formation energies in both HSE06 and r²SCAN by 0.2, apart from two sites in Si₃N₄. Where we compared them, HSE06's gaps of such cells lay from about 1.5 eV under measured ones (SiO₂ and AlN) to about 1 over (Nb₂O₅), so whether a level near an edge is in a real film's gap isn't settled.", "check_against_measurements": "We found no measured level of an identified defect in an amorphous nitride. In HSE06, eleven vertical levels in amorphous oxides were 0.9 eV from measured absorption, photoemission and detrapping energies (root mean square), which misses our bar of 0.6, though an absorption also has the attraction that these leave out. The error in a change was 1.2 eV, against 2.1 for predicting none. HSE06's thermodynamic levels in two silicate glasses failed against redox potentials in melts: under 80% of pairs were in order, and changes were worse than predicting none. A melt compensates each charge and these cells don't, and the errors follow the defect's charge, by about 1 eV for each unit.", "definitions": "A level is the Fermi level at which two relaxed charges are equal in energy, whatever barrier lies between them. A vertical level keeps the atoms of its first charge, and has no attraction between electron and hole. Each method's edges are its own highest filled and lowest empty levels of the same cell with nothing added. They can be tail states, and they and the film's own traps can lie on the miscoordinated atoms that a fast quench leaves. U is the level at which a charge gains an electron less that at which it loses one. It is given only at sites where every carrier is on or beside the defect, and the spin on the C changes in both steps with no bond between anions made or broken, so its mean needn't be the difference of the mean levels. A carrier counts as spread if under about half of it lies in a sphere of 15 atoms' volume. So small a cell can't hold a shallow, hydrogen-like state. A state with no unpaired electron is spin-restricted. Each method has its own state of each charge, which is the lowest that it found, except that one with a spread carrier has to be 0.7 eV lower to count, and one with a carrier trapped elsewhere 0.5 eV. Charges that weren't tried can be lower, as the film itself can trap further carriers. A bond is any contact within 0.45 Å of the covalent radii's sum that no third atom bridges at over 80°. Formation energies have the Fermi level at the method's own valence edge, and exchange atoms with graphite and Si. They leave out what the glass itself gained, where undoing the defect shows a gain. If the C held all the change, its formal valence would be the charge plus 4. An atom's spin or share is that in its Voronoi cell.", "charges_tried": ["+1", "0", "−1", "−2"], "site": "1 of 6", "place_angstrom": [0.45, 6.52, 2.19], "bonds_of_the_Si_that_was_there_in_r2scan": "N at 1.72, N at 1.72, N at 1.74, N at 1.77 Å", "the_host_cells_atoms_by_number_of_bonds_in_r2scan": {"N": {"2": 2, "3": 59, "4": 3}, "Si": {"4": 47, "5": 1}}, "structure_before_relaxing_made_from_the_r2scan_host": {"lattice_angstrom": [[10.575, -0.064, 0.261], [-0.064, 10.598, 0.263], [0.263, 0.264, 11.013]], "positions_angstrom": {"N1": [5.86, 10.84, 11.1], "N2": [1.04, 10.21, 10.11], "N3": [1.37, 6.85, 0.72], "N4": [6.43, 2.37, 1.78], "N5": [6.8, 9.66, 8.43], "N6": [8.39, 6.2, 10.45], "N7": [9.11, 1.7, 3.11], "N8": [3.41, 5.21, 10.64], "N9": [2.42, 2.71, 6.55], "N10": [6.67, 8.37, 11.04], "N11": [2.14, 8.82, 8.37], "N12": [4.31, 4.57, 7.54], "N13": [10.57, 7.93, 3.21], "N14": [2.46, 6.14, 8.75], "N15": [5.8, 4.85, 0.33], "N16": [7.61, 4.13, 3.67], "N17": [10.26, 10.36, 1.89], "N18": [6.0, 1.8, 7.98], "N19": [4.03, 0.7, 6.29], "N20": [7.78, 2.88, 6.27], "N21": [1.61, 2.52, 3.01], "N22": [7.38, 2.46, 10.07], "N23": [0.66, 5.0, 5.82], "N24": [8.38, 9.47, 3.97], "N25": [6.26, 0.21, 5.34], "N26": [8.85, 6.24, 7.53], "N27": [10.48, 2.3, 5.57], "N28": [8.78, 1.52, 8.12], "N29": [8.35, 6.68, 4.36], "N30": [3.2, 0.76, 8.81], "N31": [2.04, 1.33, 0.42], "N32": [7.31, 10.53, 1.84], "N33": [10.16, 8.44, 5.83], "N34": [1.06, 0.19, 6.83], "N35": [1.49, 5.61, 3.24], "N36": [4.04, 6.52, 1.69], "N37": [0.43, 5.0, 10.42], "N38": [5.37, 7.15, 4.33], "N39": [10.44, 2.09, 10.45], "N40": [3.53, 3.65, 1.97], "N41": [6.86, 6.54, 2.11], "N42": [10.54, 3.8, 8.13], "N43": [7.3, 8.27, 6.18], "N44": [0.49, 6.99, 7.58], "N45": [6.46, 5.39, 5.93], "N46": [9.54, 5.72, 2.01], "N47": [3.12, 4.54, 4.73], "N48": [3.68, 8.89, 10.78], "N49": [2.29, 3.32, 9.22], "N50": [8.63, 10.54, 10.34], "N51": [7.07, 4.43, 8.45], "N52": [9.64, 9.11, 8.41], "N53": [4.94, 8.86, 2.1], "N54": [4.69, 2.59, 10.42], "N55": [8.99, 0.14, 5.95], "N56": [4.15, 0.78, 2.23], "N57": [5.3, 2.98, 5.49], "N58": [2.66, 7.0, 5.89], "N59": [3.76, 9.32, 4.57], "N60": [6.28, 6.78, 8.38], "N61": [2.3, 9.06, 2.24], "N62": [4.75, 8.52, 6.75], "N63": [8.3, 3.71, 0.99], "N64": [0.56, 10.64, 4.13], "Si65": [5.8, 1.62, 9.67], "Si66": [0.72, 9.53, 2.73], "Si67": [7.63, 9.87, 5.49], "Si68": [2.42, 4.09, 3.21], "Si69": [3.72, 9.75, 2.94], "Si70": [4.95, 8.96, 0.35], "Si71": [2.12, 7.3, 7.59], "Si72": [2.7, 9.78, 9.67], "Si73": [0.77, 0.85, 11.01], "Si74": [4.17, 4.9, 0.93], "Si75": [7.39, 2.81, 8.03], "Si76": [10.58, 10.13, 5.98], "Si77": [6.89, 6.89, 5.23], "Si78": [8.92, 1.62, 9.87], "Si79": [9.34, 8.07, 4.35], "Si80": [0.84, 3.38, 6.35], "Si81": [9.26, 5.02, 0.46], "Si82": [5.87, 5.29, 7.54], "Si83": [10.4, 5.42, 7.49], "Si84": [5.35, 7.23, 2.63], "Si85": [7.79, 5.95, 8.82], "Si86": [7.97, 2.89, 2.5], "Si87": [0.63, 3.56, 9.45], "Si88": [6.81, 3.87, 5.22], "Si89": [6.26, 8.34, 7.6], "Si90": [1.91, 5.74, 4.95], "Si91": [9.7, 7.76, 7.34], "Si92": [5.56, 1.5, 6.33], "Si93": [8.32, 10.19, 8.65], "Si94": [6.71, 3.36, 0.37], "Si95": [8.81, 0.06, 2.5], "Si96": [3.34, 4.7, 8.97], "Si97": [7.46, 9.94, 11.36], "Si98": [8.1, 5.7, 3.0], "Si99": [3.16, 2.06, 9.98], "Si100": [6.74, 6.39, 0.4], "Si101": [1.89, 6.0, 10.43], "Si102": [9.05, 1.78, 6.37], "Si103": [2.88, 2.01, 1.82], "Si104": [3.81, 3.69, 6.05], "Si105": [0.2, 1.76, 3.68], "Si106": [4.66, 10.0, 5.84], "Si107": [2.61, 1.06, 7.12], "Si108": [0.65, 9.73, 8.48], "Si109": [2.79, 7.73, 1.17], "Si110": [4.08, 7.78, 5.33], "Si111": [5.81, 0.81, 1.54], "C112": [0.45, 6.52, 2.19]}}, "gap_in_hse06_ev": 4.44, "gap_in_r2scan_ev": 3.48, "levels": [{"charges": "+1/0", "above_valence_edge_in_hse06_ev": 0.93, "below_conduction_edge_in_hse06_ev": 3.51, "above_valence_edge_in_r2scan_ev": 0.35, "notes_on_hse06": ["Here a carrier lies mainly on the film's atoms beyond the defect's first neighbours at charge +1, in a trap that the film has anyway or that the defect made."]}, {"charges": "0/−1", "above_valence_edge_in_hse06_ev": 3.2, "below_conduction_edge_in_hse06_ev": 1.23, "above_valence_edge_in_r2scan_ev": 2.4}, {"charges": "−1/−2", "above_valence_edge_in_hse06_ev": 3.83, "below_conduction_edge_in_hse06_ev": 0.61, "above_valence_edge_in_r2scan_ev": 3.08}], "vertical_levels": [{"from_charge": "−1", "to_charge": "0", "above_valence_edge_in_hse06_ev": 2.06, "below_conduction_edge_in_hse06_ev": 2.38}], "u_by_charge_in_hse06_ev": {"−1": 0.62}, "states_in_hse06": [{"charge": "+1", "unpaired_electrons": 1, "carriers": "some trapped elsewhere in the film", "lowest_of_the_charges_tried_at_fermi_levels": "below 0.93 eV", "formation_energy_in_r2scan_ev": 5.93, "correction_included_in_hse06_ev": 0.11, "bonds_of_the_added_C": "N at 1.35, N at 1.36, N at 1.42 Å", "atoms_with_most_spin": [{"atom": "N35", "spin": 0.8, "from_the_added_atom_angstrom": 2.7, "bonds": "Si at 1.76, Si at 1.78 Å"}], "other_minima": [{"uncorrected_energy_over_this_in_hse06_ev": 0.44, "unpaired_electrons": 1}], "unpaired_electrons_tried_in_either_method": [1], "starts": {"HSE06": 4, "r²SCAN": 8}, "largest_force_ev_per_angstrom": 0.012, "relaxed_positions_of_atoms_that_moved_over_0.15_angstrom": {"N3": [1.1, 6.96, 0.81], "N8": [3.27, 5.28, 10.75], "N13": [10.45, 7.9, 2.92], "N35": [1.65, 5.57, 3.3], "N46": [9.57, 6.01, 1.86], "N63": [8.25, 3.9, 1.1], "Si68": [2.51, 4.0, 3.3], "Si109": [2.65, 7.72, 1.28], "C112": [0.0, 7.0, 1.71]}}, {"charge": "0", "unpaired_electrons": 0, "lowest_of_the_charges_tried_at_fermi_levels": "above 0.93 eV and below 3.20 eV", "formation_energy_in_r2scan_ev": 6.28, "bonds_of_the_added_C": "N at 1.50, N at 1.51, N at 1.55, N at 1.56 Å", "other_minima": [{"uncorrected_energy_over_this_in_hse06_ev": 0.06, "unpaired_electrons": 0}], "unpaired_electrons_tried_in_either_method": [0], "starts": {"HSE06": 2, "r²SCAN": 8}, "largest_force_ev_per_angstrom": 0.012, "relaxed_positions_of_atoms_that_moved_over_0.15_angstrom": {"N3": [1.29, 6.78, 0.92], "N13": [10.61, 7.76, 3.11], "N35": [1.36, 5.72, 3.16], "N46": [9.75, 5.75, 2.08]}}, {"charge": "−1", "unpaired_electrons": 1, "carriers": "on or beside the defect", "lowest_of_the_charges_tried_at_fermi_levels": "above 3.20 eV and below 3.83 eV", "formation_energy_in_r2scan_ev": 8.68, "correction_included_in_hse06_ev": 0.29, "bonds_of_the_added_C": "N at 1.44, N at 1.45, N at 1.46 Å", "atoms_with_most_spin": [{"atom": "C112", "spin": 0.66}], "unpaired_electrons_tried_in_either_method": [1], "starts": {"HSE06": 1, "r²SCAN": 13}, "largest_force_ev_per_angstrom": 0.047, "relaxed_positions_of_atoms_that_moved_over_0.15_angstrom": {"N3": [1.39, 7.02, 0.35], "N13": [10.56, 7.74, 3.26], "N14": [2.4, 6.03, 8.61], "N35": [1.29, 5.69, 3.25], "N46": [9.69, 5.71, 2.21], "N63": [8.35, 3.83, 1.1], "Si66": [0.7, 9.38, 2.7], "Si68": [2.28, 4.15, 3.12], "Si81": [9.4, 5.1, 0.57], "Si109": [2.7, 7.7, 1.05], "C112": [0.22, 6.43, 2.6]}}, {"charge": "−2", "unpaired_electrons": 0, "carriers": "on or beside the defect", "lowest_of_the_charges_tried_at_fermi_levels": "above 3.83 eV", "formation_energy_in_r2scan_ev": 11.76, "correction_included_in_hse06_ev": 0.98, "bonds_of_the_added_C": "N at 1.28, N at 1.50, Si at 1.88 Å", "other_minima": [{"uncorrected_energy_over_this_in_hse06_ev": 0.32, "unpaired_electrons": 2, "carriers": "some trapped elsewhere in the film"}], "unpaired_electrons_tried_in_either_method": [0, 2], "starts": {"HSE06": 2, "r²SCAN": 18}, "largest_force_ev_per_angstrom": 0.027, "relaxed_positions_of_atoms_that_moved_over_0.15_angstrom": {"N3": [1.37, 7.11, 0.26], "N13": [10.83, 7.7, 3.45], "N35": [1.31, 5.56, 2.71], "N41": [6.71, 6.51, 2.19], "N46": [9.32, 5.86, 1.92], "N47": [2.99, 4.67, 4.67], "N58": [2.73, 7.05, 6.05], "Si66": [0.76, 9.38, 2.76], "Si90": [1.84, 5.94, 5.1], "Si109": [2.67, 7.72, 1.02], "C112": [1.08, 6.55, 3.49]}}]}